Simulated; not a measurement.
{"formula": "CaCoP2O7", "space_group": "P2_1/c", "property": "effective masses", "method": {"name": "r²SCAN+U without spin–orbit coupling or phonons, as the bare bands' conductivity masses, averaged over each edge's carriers at 300 K", "program": "The DFT code and BoltzTraP2 26.3.1"}, "notes": ["A carrier's mass is the harmonic mean over directions.", "The distance to the next band is the least at one k-point, among the states within 0.1 eV of the edge.", "The moments are held in their order, which a real crystal may have lost at 300 K. Another order, even of nearly the same energy, can halve or double a heavy mass.", "Values are capped at 50 mₑ. A heavier mass is only rough, and the interpolation's noise can make it far too light.", "These masses can depend strongly on the U, and with the same U two codes differed by a quarter in one of our tests. Real carriers in such a crystal may hop as small polarons, which are left out.", "Coordinates of k are in the reciprocal axes of the conventional cell.", "The remaining notes are on the crystal's structure and ground state.", "In our tests on oxides, the gap in r²SCAN with a U missed measured ones by 0.5 eV on average, and was about as often too wide as too narrow.", "r²SCAN+U can choose the wrong magnetic order, or give one to a crystal that really has none."], "caution": "Some of these results are doubtful; see the notes after them.", "values": {"electron_mass_mₑ": "over 50", "electron_masses_by_direction_mₑ": {"along b": "over 50", "at 3° from a": "over 50", "at 3° from the normal to the ab plane": "over 50"}, "electron_density_of_states_mass_mₑ": 27, "effective_density_of_conduction_states_at_300_K_per_cm3": 3.6e+21, "conduction_bottom_at": "zone-boundary point k = (0, 0.5, 0)", "distance_to_the_next_conduction_band_of_its_spin_eV": 0.0, "hole_mass_mₑ": 29, "hole_masses_by_direction_mₑ": {"at 5° from a": 13, "at 5° from the normal to the ab plane": "over 50", "along b": "over 50"}, "hole_density_of_states_mass_mₑ": 16, "effective_density_of_valence_states_at_300_K_per_cm3": 1.7e+21, "valence_top_at": "zone-boundary point k = (0, 0.5, 0)", "distance_to_the_next_valence_band_of_its_spin_eV": 0.0}, "structure": {"cell": {"a": 5.192, "b": 8.115, "c": 13.513, "beta": 111.69}, "sites": [["Ca", "4e", 0.0147, 0.184, 0.227], ["Co", "4e", 0.2829, 0.6424, 0.6019], ["P", "4e", 0.33, 0.2093, 0.0227], ["P", "4e", 0.4261, 0.0239, 0.6706], ["O", "4e", 0.1136, 0.1952, 0.9108], ["O", "4e", 0.198, 0.041, 0.7146], ["O", "4e", 0.2462, 0.1083, 0.1021], ["O", "4e", 0.3108, 0.6171, 0.7643], ["O", "4e", 0.3143, 0.1007, 0.5529], ["O", "4e", 0.3724, 0.6711, 0.4659], ["O", "4e", 0.5027, 0.6528, 0.1577]], "relaxed_in": "r²SCAN+U (U = 2.3 eV on Co)", "starting_structure": "a guess, made by putting other elements into another crystal's structure, and relaxing or resizing it with learned potentials"}, "ground_state": {"method": "r²SCAN+U", "program": "dft", "energy_above_hull_meV_per_atom": 0, "magnetic_order": "antiferromagnetic", "kind_of_order_is_decided_in_this_method": false}, "notes_on_the_results": {"notes": ["Electrons, whose edge lies at the zone-boundary point k = (0, 0.5, 0): 77 mₑ along b, 220 at 3° from a and 1200 at 3° from the normal to the ab plane, with a harmonic mean of 160. Their density-of-states mass, with all bands and valleys, is 27.4 mₑ. At the edge's own wavevector, the next band of its spin lies 0.01 eV higher. Among the states within 0.1 eV of the edge, that vertical distance falls to zero.", "Holes, whose edge lies at the zone-boundary point k = (0, 0.5, 0): 12.7 mₑ at 5° from a, 68 at 5° from the normal to the ab plane and 120 along b, with a harmonic mean of 29.3. Their density-of-states mass, with all bands and valleys, is 16.4 mₑ. At the edge's own wavevector, the next band of its spin lies 0.03 eV lower. Among the states within 0.1 eV of the edge, that vertical distance falls to zero.", "The remaining notes are on the crystal's structure and ground state.", "The magnetic order is undecided, since the lowest states are too close to rank with confidence."], "on_the_method": {"known_error": "We have no test on magnets or on bands as narrow as its electrons' and holes', whose masses depend strongly on the functional and the U, and whose real carriers often hop as small polarons."}}, "run_times": {"this_property": ["r²SCAN+U single point with band energies, 6 runs (44 atoms, 72 k-points, spin-polarised): from 3.1 min (bands at 36 k-points) to 10 min (bands at 160 k-points) on 16 vCPUs (Intel Xeon), summing to 36 min.", "BoltzTraP2, band interpolation and Boltzmann transport (44 atoms, 16 bands, 48 irreducible k-points): 4 s on 4 vCPUs (AMD EPYC).", "Together these used 9.7 vCPU-hours."]}}